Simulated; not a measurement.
{"formula": "BaYAgS3", "space_group": "C2/m", "property": "lattice thermal conductivity", "of": {"temperature_K": 300}, "method": {"name": "the phonons' Boltzmann equation by relaxation times, with three-phonon and isotope scattering, and wave-like tunnelling between branches, on forces from r²SCAN+rVV10", "program": "The DFT code and phono3py 4.13, with our own scripts for the force constants", "known_error": "In our tests near 300 K, some in PBEsol, crystals that were too anharmonic for this method or had imaginary modes came out at 0.3 to 4 times the measured value."}, "notes": ["The crystal is taken as perfectly ordered, and any mixing of its elements on one kind of site, as in a solid solution, would usually lower the conductivity, and greatly if their masses differ widely.", "Wavevectors q are in the reciprocal axes of the conventional cell.", "The remaining notes are on the crystal's structure and ground state.", "r²SCAN+rVV10 puts Cu's and Ag's filled d levels too high, so such a compound's gap is typically 0.6 to 1.1 eV too narrow, and can close."], "caution": "Some of these results are doubtful; see the notes after them.", "structure": {"cell": {"a": 17.456, "b": 4.042, "c": 8.522, "beta": 103.05}, "sites": [["Ag", "4i", 0.0185, 0, 0.71], ["Ba", "4i", 0.3648, 0, 0.93], ["Y", "4i", 0.3363, 0, 0.4186], ["S", "2a", 0, 0, 0], ["S", "2d", 0, 0.5, 0.5], ["S", "4i", 0.1737, 0, 0.3681], ["S", "4i", 0.1765, 0, 0.8041]], "relaxed_in": "r²SCAN+rVV10", "starting_structure": "a calculated one from the Open Quantum Materials Database"}, "values": {"conductivity_W_per_m_K": null}, "ground_state": {"method": "r²SCAN+rVV10", "program": "dft", "energy_above_hull_meV_per_atom": 17, "magnetic_order": "none"}, "notes_on_the_results": {"notes": ["The conductivity isn't settled, since the fitted force constants give imaginary phonons, among them one of 2i cm⁻¹ at q = (1/2, 1/2, 1/2) (in the Brillouin zone of C2/m), moving the atoms mostly along b, with 94% of its kinetic energy on Ag, which may be the fit's error or a real instability.", "With the imaginary modes simply left out, phono3py gives 0.68 W/(m K) at 300 K, as a mean over directions, with principal values from 0.51 to 0.95. That is by relaxation times and tunnelling, and without four-phonon scattering. It may be far off, and counts as no value. In our test in DFT, five real crystals with modes of up to 110i cm⁻¹ came out at 0.3 to 1.9 times their measured conductivities.", "Its harmonic spectrum, by frozen waves, leaves it unsettled whether any mode is imaginary. The lowest came out at 3i cm⁻¹ at q = (1/2, 1/2, 1/2).", "The remaining notes are on the crystal's structure and ground state.", "The crystal lies 17 meV per atom above another structure of this formula, one from OQMD in space group Cmcm."]}, "run_times": {"this_property": ["Drawing of randomly displaced supercells: 2 s on 4 vCPUs (AMD EPYC).", "r²SCAN+rVV10 single point, 122 runs: from 6 s (36 atoms, 2×2×2 k-mesh) to 42 s (60 atoms, 2×2×2 k-mesh) on 16 vCPUs, summing to 35 min.", "r²SCAN DFPT permittivity and Born charges with their ground state (12 atoms, 96 k-points, further k-points of its own for the field's response): 84 s on 16 vCPUs (Intel Xeon).", "phono3py, harmonic phonons, after a fit of force constants to given forces (12 atoms, 714 q-points): 60 s on 16 vCPUs (AMD EPYC).", "phono3py, phonon Boltzmann transport by relaxation times with three-phonon scattering, after a fit of force constants to given forces (12 atoms, 714 q-points): 3.7 min on 16 vCPUs (AMD EPYC).", "Together these used 11 vCPU-hours."]}}